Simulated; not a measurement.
{"formula": "Mg2FeV3O11", "space_group": "P-1", "property": "magnetic ground state among collinear orders", "method": {"name": "r²SCAN+U (U = 2.5 eV on Fe and 1 eV on V)", "program": "dft", "known_error": "On oxides and halides with a U in our tests, it told rightly whether a magnet has a net moment or is an antiferromagnet in 158 of 184, missed measured ordered moments by 0.3 μB on average, and gave an order to 10 of 11 that really have none. Its competing phases and elements may have used any of our builds. Put on one zero, their energies agreed within 0.13 meV per atom in nine of ten, but about one magnetic run in fifty ended in another state."}, "notes": ["The moments are spins alone, and a site's is that within a sphere whose radius is about 0.4 of its atom's shortest bond.", "A label such as O2 counts that element's sites, in the structure's order.", "In our tests on oxides, the gap in r²SCAN with a U missed measured ones by 0.5 eV on average, and was about as often too wide as too narrow."], "caution": "Some of these results are doubtful; see the notes after them.", "structure": {"cell": {"a": 6.415, "b": 6.788, "c": 10.089, "alpha": 97.62, "beta": 103.17, "gamma": 101.53}, "sites": [["Mg", "2i", 0.1703, 0.3765, 0.3368], ["Mg", "2i", 0.3054, 0.327, 0.9962], ["Fe", "2i", 0.2438, 0.9961, 0.7279], ["V", "2i", 0.2667, 0.8299, 0.0325], ["V", "2i", 0.3016, 0.9265, 0.3747], ["V", "2i", 0.3324, 0.5091, 0.7039], ["O", "2i", 0.0069, 0.7341, 0.0164], ["O", "2i", 0.0961, 0.0566, 0.3327], ["O", "2i", 0.1657, 0.6901, 0.71], ["O", "2i", 0.1894, 0.6842, 0.3468], ["O", "2i", 0.2604, 0.2918, 0.7734], ["O", "2i", 0.2874, 0.019, 0.9319], ["O", "2i", 0.3054, 0.4263, 0.5392], ["O", "2i", 0.37, 0.9963, 0.5648], ["O", "2i", 0.3687, 0.6282, 0.9827], ["O", "2i", 0.3913, 0.3787, 0.2213], ["O", "2i", 0.3996, 0.9413, 0.2085]], "relaxed_in": "r²SCAN+U (U = 2.5 eV on Fe and 1 eV on V)", "starting_structure": "a calculated one from the Open Quantum Materials Database"}, "values": {"magnetic_order": "antiferromagnetic", "kind_of_order_is_decided_in_this_method": true, "net_moment_μB_per_formula_unit": 0.0, "site_moments_μB": {"Fe": [3.99, -3.99], "O2": [0.06, -0.06], "O3": [0.08, -0.08], "O5": [0.09, -0.09], "O6": [0.08, -0.08], "O8": [0.07, -0.07], "O11": [0.05, -0.05]}, "list_of_orders": [{"order": "the ground state's order (spins opposed in none of the Fe–Fe pairs at 4.95 Å, all at 5.71 Å, all at 6.23 Å and all at 6.79 Å)", "energy_meV_per_magnetic_atom": -2.6}, {"order": "spins opposed in all of the Fe–Fe pairs at 4.95 Å, all at 5.71 Å, all at 6.23 Å and all at 6.79 Å", "energy_meV_per_magnetic_atom": -2.5}, {"order": "spins opposed in none of the Fe–Fe pairs at 4.95 Å, all at 5.71 Å, all at 6.23 Å and none at 6.79 Å", "energy_meV_per_magnetic_atom": -2.3}, {"order": "spins opposed in all of the Fe–Fe pairs at 4.95 Å, all at 5.71 Å, all at 6.23 Å and none at 6.79 Å", "energy_meV_per_magnetic_atom": -2.2}, {"order": "parallel spins", "energy_meV_per_magnetic_atom": 0}]}, "ground_state": {"method": "r²SCAN+U", "program": "dft", "energy_above_hull_meV_per_atom": 4}, "notes_on_the_results": {"notes": ["By their coarse meshes of k-points, the list's energies can be several meV off.", "Spins are parallel out to 4.95 Å, and opposed in all of the Fe–Fe pairs at 5.71 Å and in all at 6.23 Å. The spins form (1 −1 0) layers 2.6 Å apart, two up and two down.", "This is the lowest state found from 17 collinear starts. The list's distances and energies, per Fe, are from rougher runs with fewer k-points, on the structure relaxed from parallel spins. With the full k-points, and relaxed only where that promised a gain, this state lies 2.6 meV per Fe below parallel spins. Relaxing this order promised next to no gain, so its structure is the one to which the parallel start relaxed. The list leaves out further states, from −2.2 up."]}}